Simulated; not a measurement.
{"film": "amorphous InGaZnO₄", "defect": "an oxygen vacancy", "series": "Oxygen vacancies in amorphous InGaZnO₄, from site to site", "method": "Plane-wave PAW DFT in our DFT code, at the one k-point (¼, ¼, ¼) and at the film's own fixed lattice. r²SCAN found the structures, with the middle of a smooth cutoff at 330 eV in the searches and then at 540 eV. HSE06, DD-PBE0 and HISS are single points at those structures, at 510 eV. DD-PBE0 has 1/ε∞ = 0.276 of exact exchange, by the film's calculated ε∞, and HISS is a double range-separated hybrid. An even number of electrons was relaxed without spin, and then tested for a lower magnetic state in r²SCAN, but in the hybrids only at saddles with a narrow gap. \"HSE06, relaxed\" is no single point, but has each structure converged again in HSE06. At each charge DFT relaxed starting structures about the site, and for a full shell that stayed there a learned potential proposed more. The lowest form at the site was taken, which needn't be the lowest in the cell. Where hops were searched, it then settled, step by step, into any lower minimum that it reaches with its electrons kept, either over less than 0.2 eV or, if that minimum is no hop away, by a way no higher than its lowest hop. Values are for the settled form unless they say otherwise. A vacancy lies at that O site of the perfect film which is left over when all O are matched to those by the least movement, so it can move while trapped electrons stay on some of the same metals. An ionised one often settles at another site, and its main level then includes that move. Annealing, which wasn't done, would let an ionised one find lower sites and the glass close up further about it, and so raise its levels. A formation energy has the Fermi level at the conduction edge, counts O from ½O₂ and H from ½H₂ at rest, and has Kumagai and Oba's correction for a charge's images. A level (q/q′) is the Fermi level at which those charges tie. Levels are counted from the same method's conduction edge in the perfect cell, with its atoms at rest, so a negative one is in the gap and a positive one in the band. That edge is at Γ, from a 2×2×2 mesh. Electrons that spread over more than a quarter of the atoms are the band's, and give no value. Atoms' shares and charges, lengths and harmonic wavenumbers are r²SCAN's. A free energy adds the ideal gas and three modes for each atom that comes or goes, and no other change in the film's vibrations or edges. To see whether the glass itself had relaxed, each full shell's form was undone, with any missing O put back in the best of up to 25 holes. A form one hop away wasn't, and may include such a gain. It's the end of one of the lowest few hops, and others may end lower. In, Ga and Zn count as bonded to O within 2.65, 2.35 and 2.5 Å, and to H within 2.45, 2.2 and 2.25. A bond to O is broken or made if it passes that by 0.15 Å on both sides. Coordinates are in Å from the O, the vacant site, the H or the middle of two H.", "film's_making": "The film is modelled by 8 cubic, periodic and stoichiometric cells of 168 atoms, with no surface and no hydrogen of their own. A learned potential cooled each from a melt, at 10 K/ps from 1,900 to 700 K, at no pressure. r²SCAN relaxed the cells to zero pressure, though a cube keeps a shear stress of about 1 GPa, and aged them: it put a vacancy (neutral, and +2) or a proton at each O, or a hydride beside each metal atom, relaxed, undid that and relaxed again, and kept any form that was over 0.04 eV lower with no O–O or metal–metal bond. A wider search can still find lower ones. A sputtered or ALD film isn't made so, and its structure may differ.", "known_errors": "At 34 sites r²SCAN's search was repeated with twice the effort and another seed. Of their 60 forms, 49 kept their energy within 0.05 eV. Seven came out lower, by up to 0.4 eV (about 30% of r²SCAN's gap), and four higher, by up to 0.75. Forms in five compositions were relaxed again in cells eight times as large, in r²SCAN at the lower cutoff and with no new search. Some bare vacancies then gave their electrons to the band, and fell by 0.4 to 1.5 eV (30% of r²SCAN's gap or more), so the small cell can hold forms that a film wouldn't. They were all three neutral ones whose filled level lay within 0.3 eV of the conduction edge, three of 13 from there to 0.7, and seven of nine at +1 within 0.6, but none of 13 deeper forms. With electrons kept at the defect, 39 levels moved by 0.05 eV (root mean square; 4% of that gap), and 81 formation energies by 0.06, but 20 others, in which more than five atoms move over 0.5 Å, by 0.18 (15%). At the same structures, 16 r²SCAN levels differed in VASP by 0.04 eV, and 40 formation energies by 0.07 (root mean squares; 3 and 5% of the gap). From each method's conduction edge, 29 levels lay on average 0.57 eV higher in r²SCAN than in the RPA with G₀W₀'s edge, and 0.40 higher in HSE06 (19 and 14% of G₀W₀'s gap). DD-PBE0's and HISS's differed from the RPA's by 2 and 5% of it (root mean squares), though their gaps are 17% wider. Where the ionised vacancy barely stays at its site, how far it settles depends on the search. ", "lab_check": "We found no measured thermodynamic level or formation energy of this defect in an amorphous film, so those and their trends with composition are unchecked. In crystalline ZnO, each method makes the vacancy deep, with no stable +1 charge, as is observed. Its filled level's depth there was 32% (1.0 eV) less than its absorption peak's energy in HSE06, which misses our bar of 0.8 eV, and 9 to 11% less in DD-PBE0 and HISS. With no bar set, 53 neutral vacancies' filled levels in amorphous InGaZnO₄ were compared with the mean optical depths of states in two sorts of transistor, which were put down to vacancies only by comparison with DFT. On average HSE06's were 17 and 31% too shallow, DD-PBE0's 36 and 13% too deep, and HISS's within 15%. HSE06's gap of amorphous InGaZnO₄ is 21% under measured ones, and DD-PBE0's and HISS's are 8 to 9% over.", "cell": {"atoms": "In24 Ga24 Zn24 O96", "side_Å": 12.92, "film's_density_g/cm³": 5.84}, "site": "cell 8, site 111 (In2Zn2), an O that was chosen at random, apart from its cell's others", "that_O_in_the_perfect_film": {"its_metals_(and_how_many_O_each_has)": "Zn at 1.90 Å (3 O), Zn at 1.96 Å (4 O), In at 2.15 Å (6 O), In at 2.35 Å (6 O)", "Bader_charge_e": -1.29, "electron's_potential_energy_over_the_mean_at_O_eV": -0.22, "atoms_within_3.5_Å_xyz": "O 0.00 0.00 0.00; Zn -0.71 -0.64 -1.64; Zn 1.87 -0.55 -0.05; In 0.06 2.11 0.43; In -1.90 -0.48 1.29; O -0.98 -2.40 1.10; O -1.76 1.64 1.52; O -1.45 2.15 -1.27; O 2.06 -1.52 1.70; Ga 0.38 -2.09 2.28; O -0.40 -0.60 3.05; O 2.16 -1.59 -1.73; O -0.03 0.15 -3.22; O 3.15 0.82 -0.39; O 1.47 2.13 2.14; O -2.02 -2.01 -1.91; Zn 1.03 0.65 3.23"}, "cell's_gap_eV": {"r²SCAN": 1.45, "HSE06": 2.57, "DD-PBE0": 3.51, "HISS": 3.45, "HSE06, relaxed": 2.63}, "calculated_static_permittivity_in_the_correction": 13.1, "charges": [{"charge": "+2", "starting_structures": "29, of which 11 went to another place or bonding", "film's_change": {"furthest_move": "Zn by 2.35 Å", "move_over_0.5_Å": "2 Zn and 2 O", "bonds_broken": "1 In–O and 2 Zn–O", "bonds_made": "5 Zn–O"}, "atoms_within_3.5_Å_xyz": "O -0.62 -1.90 0.66; Zn 2.08 -0.68 -0.10; In 0.15 2.34 0.35; In -1.99 -0.45 1.31; O -1.56 1.60 1.39; O -1.30 2.04 -1.27; Ga 0.41 -2.02 2.20; O 2.12 -1.45 1.68; O -0.42 -0.57 2.99; O 3.04 0.92 -0.28; O 2.27 -1.57 -1.75; O -0.16 -0.26 -3.34; O 1.45 2.17 2.12; Zn 0.99 0.71 3.24", "formation_energy_eV": {"r²SCAN": 3.42, "HSE06": 3.64, "DD-PBE0": 4.49, "HISS": 4.7, "HSE06, relaxed": 3.7}, "of_which_the_images'_correction_in_r²SCAN_eV": 0.37, "a_lower_form_one_hop_away": {"hop": "the vacancy moves", "barrier_in_r²SCAN_eV": 1.19, "formation_energy_eV": {"r²SCAN": 3.23, "HSE06": 3.43, "DD-PBE0": 4.28, "HISS": 4.55, "HSE06, relaxed": 3.48}}}, {"charge": "+1", "starting_structures": "5", "trapped_electrons": {"of_the_highest_filled_level": "Zn with 3 O has 19% (and gains 0.23 e), In with 5 O has 18% (and gains 0.34 e)", "closest_of_those_metals": "Zn–In at 3.03 Å, against 3.26 in the perfect film"}, "film's_change": {"furthest_move": "Zn by 2.34 Å", "move_over_0.5_Å": "2 Zn and 2 O", "bonds_broken": "2 Zn–O", "bonds_made": "5 Zn–O"}, "trapped_electrons'_Kohn–Sham_level_eV": {"r²SCAN": -0.42, "HSE06": -0.91, "DD-PBE0": -1.74, "HISS": -1.41, "HSE06, relaxed": -0.96}, "formation_energy_eV": {"r²SCAN": 3.45, "HSE06": 3.49, "DD-PBE0": 3.95, "HISS": 4.25, "HSE06, relaxed": 3.53}, "of_which_the_images'_correction_in_r²SCAN_eV": 0.08}, {"charge": "0", "starting_structures": "38", "trapped_electrons": {"of_the_highest_filled_level": "In with 4 O has 20% (and gains 0.70 e), Zn with 3 O has 19% (and gains 0.38 e)", "closest_of_those_metals": "In–Zn at 2.58 Å, against 3.26 in the perfect film"}, "film's_change": {"furthest_move": "Zn by 2.32 Å", "move_over_0.5_Å": "2 Zn, 1 O and 1 In", "bonds_broken": "1 In–O and 2 Zn–O", "bonds_made": "5 Zn–O"}, "atoms_within_3.5_Å_xyz": "In 0.33 1.68 0.32; Zn 1.79 -0.41 -0.15; In -1.96 -0.45 1.30; O -0.81 -2.13 0.85; O -1.55 1.60 1.48; O -1.38 2.04 -1.22; Ga 0.45 -2.03 2.19; O 2.12 -1.47 1.62; O -0.38 -0.60 3.03; O 2.19 -1.58 -1.68; O -0.18 -0.30 -3.30; Zn 1.02 0.69 3.23; O 1.52 2.20 2.21; O 3.35 0.71 -0.61", "trapped_electrons'_Kohn–Sham_level_eV": {"r²SCAN": -0.42, "HSE06": -0.95, "DD-PBE0": -1.78, "HISS": -1.41, "HSE06, relaxed": -1.04}, "formation_energy_eV": {"r²SCAN": 3.38, "HSE06": 3.19, "DD-PBE0": 3.25, "HISS": 3.61, "HSE06, relaxed": 3.17}}], "level_(+2/0)_from_the_conduction_edge_eV": {"r²SCAN": -0.02, "HSE06": -0.23, "DD-PBE0": -0.62, "HISS": -0.55, "HSE06, relaxed": -0.27}, "that_level_with_the_lower_forms_one_hop_away_eV": {"r²SCAN": 0.07, "HSE06": -0.12, "DD-PBE0": -0.51, "HISS": -0.47, "HSE06, relaxed": -0.16}, "stable_charge_at_the_conduction_edge,_before_any_hop": {"r²SCAN": "0", "HSE06": "0", "DD-PBE0": "0", "HISS": "0", "HSE06, relaxed": "0"}, "those_methods_agree_on_it": true, "levels_with_every_charge_at_the_chosen_site_eV": {"(+2/+1)": {"r²SCAN": 0.03, "HSE06": -0.14, "DD-PBE0": -0.53, "HISS": -0.45, "HSE06, relaxed": -0.17}, "(+1/0)": {"r²SCAN": -0.08, "HSE06": -0.31, "DD-PBE0": -0.7, "HISS": -0.64, "HSE06, relaxed": -0.36}}, "correlation_energy_U_there,_the_second_electron's_level_less_the_first's_eV": {"r²SCAN": -0.1, "HSE06": -0.16, "DD-PBE0": -0.17, "HISS": -0.19, "HSE06, relaxed": -0.19}, "notes": ["At charge +2, the film doesn't go back once the defect is undone, but in r²SCAN stays 0.29 eV over where it began.", "At charge +1, in r²SCAN, the highest filled level lies over the conduction edge or within 0.6 eV of it, so in a larger cell the band may take its electrons.", "At charge 0, the film doesn't go back once the defect is undone, but in r²SCAN stays 0.29 eV over where it began.", "In r²SCAN, the other charge is the stable one after that hop."], "note_on_the_runs": "A run of rough relaxations has up to four, with the time of all and the steps of the longest.", "run_times": ["rough r²SCAN relaxations of a search, in our DFT code, 37 runs (167 to 168 atoms): 45 to 628 s each on 8 vCPUs (AMD EPYC).", "relaxations with a learned potential, and not DFT, 2 runs (167 atoms): 6 to 7 s each on one shared H100.", "r²SCAN relaxation and single point, in our DFT code, 5 runs (167 to 168 atoms): 150 to 295 s each on 8 vCPUs (AMD EPYC).", "single points in HSE06, DD-PBE0, HISS, with the search for lower states, in our DFT code, 4 runs (167 to 168 atoms): 48 to 96 s each on one H200.", "HSE06 relaxation and single point, in our DFT code, 4 runs (167 to 168 atoms): 21 to 41 s each on one H200.", "rough r²SCAN relaxations of a search, in our DFT code, 2 runs (167 atoms): 208 to 244 s each on 4 vCPUs (AMD EPYC, Intel Xeon).", "the molecule O₂ in each method, in our DFT code (2 atoms): 231 s on 8 vCPUs (AMD EPYC).", "r²SCAN force constants by finite differences, in our DFT code (168 atoms): 227 s on 8 vCPUs (AMD EPYC).", "r²SCAN relaxation and single point, in our DFT code (168 atoms): 18 s on one H100.", "single points in r²SCAN, HSE06, DD-PBE0, HISS, with the search for lower states, in our DFT code (168 atoms): 133 s on one H100.", "single points in HSE06, with the search for lower states, in our DFT code (168 atoms): 36 s on one H200."]}